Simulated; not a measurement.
{"material": "amorphous SiO₂/largely crystalline HfO₂ with an oxide layer of 75% Ta and 25% Y", "family": "dipole layers between amorphous silica and largely crystalline hafnia", "design": {"dopant": "Ta", "codopant": "Y", "share": 25}, "added_cations_1e14_per_cm2": {"Ta": 5.44, "Y": 1.81}, "method": "Learned potentials made this structure. NEP89 quenched the two films, and PET-MAD relaxed them, and then, with every mass set to 25 u, melted the middle of the stack at 5000 K, held it at 3200 K for 4.5 ps, cooled it to 1400 K in 9 ps and then to 100 K, and relaxed it. r²SCAN at 500 eV (PAW, Γ point, dipole correction) then relaxed it for up to 12 steps, towards 0.12 eV/Å. Atoms tagged 0 stayed where the potentials put them, and those tagged 2 moved as one body. The undoped stacks' and crystalline oxides' values were calculated beforehand in the DFT code, with the same PAW files. A threshold shift is the vacuum step of a blank, which is the same stack with a layer of HfO₂, less this stack's.", "check_against_measurements": "This method missed its check: for six elements, differences between mean shifts were 0.32 V off, where 0.25 was allowed and predicting no change gives 0.44. That supports a large change's direction, and not its size. The other quantities are unchecked. Measured with Y alone, in other stacks: −0.14 V for 0.1 nm of its oxide, and −0.22 V for 0.7 nm (Zheng et al., IEEE Transactions on Electron Devices, 2022).", "limits": "There is no silicon channel, gate metal or fixed charge, and the layer was put at the interface by hand. The potentials have no explicit long-range electrostatics. PET-MAD's energies favour large dipoles more than r²SCAN's do, so it probably exaggerates differences between layers. The slab's free faces can set its gap. The melt's height is fixed by an assumed volume for each oxide, which the added thickness mostly repeats.", "note": "This is one small glass. Its step scatters from glass to glass by 0.6 to 1.2 V, depending on the layer, so only the mean of many is a prediction. A state's shares are as the DFT code divides it among the atoms, and another division would give other shares.", "zero_of_the_shifts": "The blank only adds HfO₂ to HfO₂, which should shift nothing, yet its vacuum step lies 0.26 ± 0.05 V from that of the stack with no layer, for an unknown cause. So the zero of these shifts is unsure by about that much, and those from the blank were mostly more negative than the measured ones. This layer's mean shift is negative from the blank and positive from the stack with no layer, so the calculation doesn't show which way it moves a threshold.", "threshold_shift_of_all_cells_V": {"mean": -0.207, "standard_error": 0.069, "cells": 126, "mean_from_the_stack_with_no_layer": 0.056}, "r2SCAN": {"vacuum_step_hafnia_less_silica_eV": -0.35, "slab_gap_eV": 3.49, "highest_filled_state_shares": {"Si": 0.0, "O": 0.95, "Hf": 0.05, "Ta": 0.0, "Y": 0.0}, "lowest_empty_state_shares": {"Si": 0.01, "O": 0.35, "Hf": 0.04, "Ta": 0.57, "Y": 0.03}, "threshold_shift_V": -1.429, "largest_force_left_eV_per_angstrom": 0.192, "dopants": {"Ta": {"effective_coordination_number": 5.24, "oxygen_bond_angstrom": 1.949, "share_of_its_oxygens_on_Si": 0.2, "share_of_its_oxygens_on_Hf": 0.56}, "Y": {"effective_coordination_number": 4.97, "oxygen_bond_angstrom": 2.257, "share_of_its_oxygens_on_Si": 0.56, "share_of_its_oxygens_on_Hf": 0.44}}, "Si_O_Si_bridges": 43, "oxygens_on_one_Si": 10, "O_O_bonds": 0}, "structure_from_the_learned_potentials": {"cell_angstrom": [10.5, 10.5, 30.0], "elements": "Si O O Si O O O O O O O O O O Si O O O O Si O Si O Si O O O Si O O Si O Si Si O O O O O Si O O Si Si Si Si Si O O O O O O Si Si O O O Si Si Si Si O O O O O O Si Si O O O O O Hf O O Hf Hf O O O Hf Hf O Hf O Hf O O Hf O O O O O O O O O O Hf Hf O Hf O Hf Hf Hf O O Hf O O O O O O O O Hf O O O O O O Hf O O Hf O Hf Hf O Hf O Hf Hf Hf O O O O O O O O Ta Y O O Ta Ta O O O Ta O O Y O Ta Ta O O O O O", "tags": "01100000110010110111111101010010011001101110101111100110110000110000011012222112121222122211122222122121112111112111221112112121122211112221212211111111111111111111111111", "positions_angstrom": [[5.218, 5.362, 8.167], [10.483, 5.46, 13.046], [8.323, 3.691, 9.374], [4.324, 3.213, 6.278], [1.137, 1.319, 6.094], [6.629, 0.207, 6.296], [0.399, 10.289, 8.248], [4.559, 6.758, 7.608], [5.547, 5.386, 9.711], [4.269, 1.686, 12.246], [2.836, 3.386, 5.636], [2.194, 7.564, 6.824], [0.935, 8.686, 10.267], [7.838, 1.337, 8.413], [1.92, 3.581, 9.473], [9.233, 5.79, 10.548], [4.456, 1.588, 6.407], [8.898, 8.919, 9.906], [4.332, 6.672, 11.496], [7.288, 5.01, 14.322], [4.49, 8.964, 12.556], [4.362, 9.848, 9.536], [3.316, 0.072, 10.566], [8.169, 1.064, 12.369], [0.028, 6.51, 5.675], [7.876, 9.99, 12.114], [10.154, 7.907, 7.829], [9.207, 6.02, 12.173], [5.563, 3.87, 5.402], [4.366, 4.037, 7.7], [2.839, 1.316, 11.523], [4.326, 9.26, 6.455], [7.028, 4.199, 6.104], [9.507, 4.778, 9.296], [9.28, 7.659, 12.295], [3.38, 8.829, 8.82], [7.637, 2.713, 6.312], [5.449, 8.922, 10.225], [6.275, 1.219, 15.369], [1.472, 2.885, 6.372], [5.614, 4.886, 14.324], [6.912, 7.658, 11.644], [5.338, 8.02, 11.574], [0.607, 7.782, 6.506], [1.22, 5.969, 13.959], [0.201, 0.11, 6.626], [8.267, 8.589, 11.386], [4.963, 4.048, 11.822], [2.201, 2.408, 10.56], [9.091, 1.244, 13.658], [6.733, 1.888, 12.681], [1.792, 2.91, 7.964], [9.182, 0.542, 6.315], [4.389, 5.186, 10.813], [7.756, 2.242, 9.726], [9.522, 5.233, 7.725], [6.183, 2.335, 10.233], [3.027, 4.722, 10.007], [10.381, 8.952, 9.061], [7.81, 1.194, 6.812], [5.103, 0.162, 6.848], [3.623, 8.076, 7.394], [0.466, 4.204, 9.702], [8.664, 1.669, 10.945], [5.194, 0.178, 8.456], [0.514, 9.245, 5.791], [6.644, 5.122, 7.399], [0.252, 3.848, 5.899], [9.777, 5.136, 6.138], [5.587, 2.545, 11.731], [1.067, 8.205, 17.495], [8.309, 4.967, 5.416], [7.305, 9.701, 20.993], [5.455, 8.504, 22.774], [5.456, 5.785, 22.589], [1.958, 7.039, 24.171], [1.958, 5.786, 22.589], [3.834, 3.873, 16.566], [8.911, 5.404, 20.444], [5.453, 1.784, 24.162], [4.983, 7.474, 19.608], [3.703, 0.491, 24.527], [3.599, 9.95, 20.951], [7.204, 9.622, 23.059], [0.206, 4.377, 23.077], [1.952, 3.259, 22.78], [3.372, 2.073, 17.629], [7.202, 2.931, 24.597], [8.952, 1.784, 24.165], [8.955, 3.262, 22.784], [7.388, 6.85, 20.361], [1.252, 0.898, 14.85], [3.73, 4.932, 20.823], [7.204, 8.186, 24.593], [1.948, 0.535, 22.576], [8.959, 5.79, 22.595], [8.952, 0.537, 22.576], [1.957, 8.506, 22.773], [10.231, 4.403, 17.05], [0.203, 2.93, 24.598], [5.453, 0.533, 22.575], [10.468, 0.598, 17.86], [3.705, 4.374, 23.069], [1.826, 0.958, 20.471], [0.288, 4.821, 20.98], [5.588, 5.688, 20.338], [3.707, 8.187, 24.592], [3.526, 8.886, 19.154], [7.038, 3.097, 18.897], [1.994, 5.798, 20.364], [0.978, 6.478, 15.516], [8.981, 3.809, 19.152], [5.456, 7.038, 24.172], [9.293, 7.579, 16.68], [3.498, 8.88, 17.047], [7.19, 1.645, 20.282], [7.202, 0.489, 24.532], [3.708, 5.742, 24.544], [3.628, 6.738, 15.626], [5.38, 9.949, 19.118], [0.252, 9.999, 20.948], [3.706, 9.622, 23.055], [7.147, 4.351, 20.938], [6.011, 4.77, 18.661], [7.206, 5.743, 24.549], [10.422, 1.865, 19.963], [8.956, 8.508, 22.781], [8.737, 9.424, 18.881], [8.996, 0.368, 20.445], [5.456, 3.258, 22.778], [0.213, 5.743, 24.552], [1.952, 1.784, 24.164], [2.382, 4.773, 14.048], [5.151, 0.945, 20.449], [8.116, 1.754, 15.469], [5.164, 2.113, 18.602], [0.207, 9.624, 23.057], [0.2, 0.489, 24.532], [8.958, 7.041, 24.178], [6.835, 8.527, 19.392], [7.205, 4.376, 23.074], [9.784, 6.509, 19.038], [3.703, 2.932, 24.593], [0.21, 8.187, 24.591], [2.918, 1.369, 15.778], [1.854, 0.732, 12.671], [6.322, 8.908, 14.67], [2.689, 0.352, 18.716], [6.611, 8.061, 17.41], [7.513, 8.149, 15.851], [2.184, 8.883, 12.044], [2.835, 9.542, 14.497], [1.843, 7.316, 13.378], [10.253, 2.642, 17.992], [2.298, 8.286, 15.815], [10.485, 2.021, 15.864], [7.543, 6.378, 15.128], [8.265, 2.158, 17.48], [3.931, 5.004, 15.156], [1.767, 5.658, 18.339], [7.864, 3.677, 14.972], [4.923, 10.444, 14.326], [2.273, 7.679, 20.103], [9.958, 9.405, 17.299], [0.211, 6.164, 17.447], [3.476, 2.035, 20.702], [7.91, 5.257, 12.811], [0.652, 9.654, 15.57], [8.524, 9.927, 16.071], [1.649, 2.814, 18.253]]}, "structure_after_r2SCAN": {"cell_angstrom": [10.5, 10.5, 30.0], "elements": "Si O O Si O O O O O O O O O O Si O O O O Si O Si O Si O O O Si O O Si O Si Si O O O O O Si O O Si Si Si Si Si O O O O O O Si Si O O O Si Si Si Si O O O O O O Si Si O O O O O Hf O O Hf Hf O O O Hf Hf O Hf O Hf O O Hf O O O O O O O O O O Hf Hf O Hf O Hf Hf Hf O O Hf O O O O O O O O Hf O O O O O O Hf O O Hf O Hf Hf O Hf O Hf Hf Hf O O O O O O O O Ta Y O O Ta Ta O O O Ta O O Y O Ta Ta O O O O O", "tags": "01100000110010110111111101010010011001101110101111100110110000110000011012222112121222122211122222122121112111112111221112112121122211112221212211111111111111111111111111", "positions_angstrom": [[5.218, 5.362, 8.167], [10.558, 5.398, 12.809], [8.347, 3.688, 9.372], [4.324, 3.213, 6.278], [1.137, 1.319, 6.094], [6.629, 0.207, 6.296], [0.399, 10.289, 8.248], [4.559, 6.758, 7.608], [5.563, 5.382, 9.702], [4.285, 1.717, 12.168], [2.836, 3.386, 5.636], [2.194, 7.564, 6.824], [0.938, 8.67, 10.244], [7.838, 1.337, 8.413], [1.933, 3.619, 9.453], [9.205, 5.85, 10.457], [4.456, 1.588, 6.407], [8.903, 8.887, 9.883], [4.328, 6.665, 11.475], [7.364, 4.796, 14.213], [4.511, 8.89, 12.62], [4.362, 9.853, 9.536], [3.312, 0.083, 10.544], [8.171, 1.008, 12.282], [0.028, 6.51, 5.675], [7.814, 9.951, 12.011], [10.154, 7.907, 7.829], [9.197, 5.97, 12.086], [5.563, 3.87, 5.402], [4.366, 4.037, 7.7], [2.859, 1.361, 11.479], [4.326, 9.26, 6.455], [7.028, 4.199, 6.104], [9.515, 4.781, 9.28], [9.233, 7.608, 12.299], [3.38, 8.829, 8.82], [7.637, 2.713, 6.312], [5.426, 8.944, 10.27], [6.303, 0.894, 15.179], [1.472, 2.885, 6.372], [5.7, 4.78, 14.272], [6.91, 7.576, 11.547], [5.35, 7.995, 11.59], [0.607, 7.782, 6.506], [1.298, 5.853, 13.729], [0.201, 0.11, 6.626], [8.244, 8.54, 11.346], [4.996, 4.056, 11.799], [2.24, 2.434, 10.492], [9.15, 1.088, 13.541], [6.813, 1.931, 12.612], [1.792, 2.91, 7.964], [9.182, 0.542, 6.315], [4.404, 5.184, 10.801], [7.768, 2.244, 9.716], [9.522, 5.233, 7.725], [6.197, 2.35, 10.197], [3.036, 4.765, 9.978], [10.381, 8.952, 9.061], [7.81, 1.194, 6.812], [5.103, 0.162, 6.848], [3.623, 8.076, 7.394], [0.482, 4.244, 9.694], [8.704, 1.621, 10.879], [5.194, 0.178, 8.456], [0.514, 9.245, 5.791], [6.644, 5.122, 7.399], [0.252, 3.848, 5.899], [9.777, 5.136, 6.138], [5.614, 2.542, 11.708], [1.26, 8.11, 17.235], [8.309, 4.967, 5.416], [7.052, 9.678, 20.52], [5.324, 8.462, 22.318], [5.325, 5.743, 22.133], [1.828, 6.998, 23.715], [1.826, 5.744, 22.133], [3.66, 3.729, 16.363], [8.817, 5.383, 20.034], [5.322, 1.742, 23.707], [4.842, 7.379, 19.13], [3.572, 0.449, 24.071], [3.548, 9.824, 20.487], [7.073, 9.58, 22.604], [0.074, 4.335, 22.621], [1.822, 3.218, 22.325], [3.306, 2.001, 17.564], [7.071, 2.89, 24.141], [8.821, 1.742, 23.709], [8.824, 3.221, 22.328], [7.28, 6.762, 19.858], [1.271, 0.808, 14.683], [3.587, 4.834, 20.406], [7.073, 8.144, 24.137], [1.818, 0.494, 22.12], [8.828, 5.749, 22.14], [8.821, 0.496, 22.12], [1.826, 8.464, 22.317], [10.307, 4.261, 16.758], [0.072, 2.889, 24.142], [5.322, 0.492, 22.119], [10.35, 0.44, 17.881], [3.574, 4.332, 22.614], [1.581, 0.931, 19.949], [0.16, 4.675, 20.566], [5.422, 5.62, 19.893], [3.576, 8.146, 24.136], [3.33, 8.781, 18.714], [6.927, 3.063, 18.59], [1.841, 5.714, 19.976], [0.949, 6.341, 15.259], [8.834, 3.875, 18.672], [5.325, 6.996, 23.716], [9.428, 7.449, 16.5], [3.617, 8.881, 16.423], [7.099, 1.599, 19.95], [7.071, 0.448, 24.076], [3.577, 5.701, 24.088], [3.562, 6.584, 15.449], [5.229, 9.843, 18.558], [0.135, 9.952, 20.486], [3.575, 9.581, 22.6], [7.024, 4.3, 20.478], [5.788, 4.654, 18.242], [7.075, 5.701, 24.094], [10.133, 1.914, 19.756], [8.825, 8.467, 22.326], [8.611, 9.21, 18.552], [8.848, 0.297, 19.979], [5.324, 3.217, 22.322], [0.082, 5.702, 24.097], [1.821, 1.742, 23.708], [2.46, 4.682, 13.772], [5.137, 0.749, 19.982], [8.113, 1.496, 15.322], [5.226, 1.947, 18.151], [0.076, 9.583, 22.602], [0.069, 0.448, 24.077], [8.827, 6.999, 23.722], [6.666, 8.435, 18.949], [7.074, 4.335, 22.619], [10.014, 6.451, 18.814], [3.572, 2.89, 24.137], [0.079, 8.145, 24.136], [2.862, 1.251, 15.682], [1.794, 0.821, 12.553], [6.556, 8.617, 14.294], [2.459, 0.128, 18.261], [6.579, 7.887, 16.982], [7.674, 7.938, 15.561], [2.239, 8.909, 11.96], [2.603, 9.56, 14.153], [1.921, 7.287, 13.316], [10.126, 2.555, 17.757], [2.2, 8.175, 15.442], [10.436, 1.832, 15.808], [7.813, 6.111, 15.018], [8.206, 1.926, 17.321], [3.954, 4.872, 14.998], [1.909, 5.518, 17.937], [7.876, 3.429, 14.841], [4.87, 9.93, 14.698], [2.165, 7.584, 19.76], [10.007, 9.258, 17.14], [0.304, 5.996, 17.16], [3.407, 1.872, 19.895], [7.964, 5.086, 12.694], [0.621, 9.565, 15.427], [8.603, 9.761, 15.878], [1.501, 2.61, 18.245]]}, "run_times": ["melt and quench of 2 cells with the learned potential PET-MAD, 64 runs (170 atoms): 2,291 to 6,774 s each on 4 vCPUs (AMD EPYC, Intel Xeon).", "r²SCAN relaxation, 128 runs (170 atoms): 118 to 1,296 s each on 16 vCPUs (AMD EPYC, Intel Xeon).", "HSE06 single point, 4 runs (170 atoms): 442 to 1,157 s each on 16 vCPUs (AMD EPYC)."]}